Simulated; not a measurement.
{"formula": "ZrCo4Ni", "space_group": "F-43m", "property": "band gap", "method": {"name": "HSE06, without phonons or spin–orbit coupling", "program": "dft", "known_error": "In our tests HSE06 closed several narrow gaps, of up to 0.3 eV, and an optical one of 0.75 eV. A zero can also be false where the real crystal has a lower symmetry."}, "notes": ["The remaining notes are on the crystal's structure and ground state.", "r²SCAN puts the magnetic metals Cr, Fe and Co too low in energy beside many of their compounds, so one that has been made can seem unstable, most of all where that element is among its competing phases.", "r²SCAN can give a metal moments that are too large, or that the real one lacks, and can choose the wrong order."], "values": {"band_gap_eV": 0.0}, "structure": {"cell": {"a": 6.703}, "sites": [["Zr", "4a", 0, 0, 0], ["Co", "16e", 0.6242, 0.6242, 0.6242], ["Ni", "4c", 0.25, 0.25, 0.25]], "relaxed_in": "r²SCAN", "starting_structure": "a calculated one from the Alexandria database"}, "ground_state": {"method": "r²SCAN", "program": "dft", "energy_above_hull_meV_per_atom": 93, "band_gap_eV": 0.0, "magnetic_order": "ferromagnetic"}, "notes_on_the_results": {"notes": ["Neither spin has a gap at the Fermi level in HSE06."]}, "run_times": {"this_property": ["HSE06 single point with band energies (6 atoms, 6×6×6 k-mesh, bands at 6 k-points, spin-polarised): 2.6 min on 16 vCPUs (AMD EPYC).", "HSE06 single point (6 atoms, 6×6×6 k-mesh, spin-polarised): 37 s on 16 vCPUs (AMD EPYC).", "Together these used 51 vCPU-minutes."]}}